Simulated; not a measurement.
{"step": "BH3* + F* → BH2* + HF*", "face": "Ir(111)", "about": "Part of a network of reactions for the thermal atomic layer deposition of Ir on itself. The slab was cut from the crystal at rev-vdW-DF2's lattice (a = 3.859 Å), and is 11.1 Å thick, with its lowest 67% of atoms held. In rev-vdW-DF2's tests of this slab with Cl, CO and an adatom, a finer k-mesh than the energies' moved an energy of adsorption by up to 0.02 eV (1.0%), a wider cell (where the site was the same) by 0.05 eV (2.3%), and more held layers by 0.06 eV (2.9%), where the percentages are of those energies' mean size.", "method": "Plane-wave PAW DFT in our DFT code. rev-vdW-DF2 made the structures and vibrations, from starts that learned potentials proposed, and r²SCAN+rVV10, optB88-vdW and RPBE are single points on those structures. optB88-vdW is close kin to rev-vdW-DF2, so their agreement shows little, and RPBE has no dispersion, so it binds large fragments too weakly. A star marks what is adsorbed. Each fragment is alone in its cell on a clean face, where a film that grows is crowded and rough. Energies are electronic, with no zero-point energy unless they say so. The slab is Ir96, with its lowest 64 atoms held, in a cell of 1.03 nm² by 27.5 Å, with a dipole correction. Its k-mesh is 2×2 shifted for structures and 3×3 shifted for energies, which are extrapolated from a Gaussian smearing of 0.2 eV. Each energy had a search for lower electronic states. rev-vdW-DF2's also tested for a magnet, and the other methods have spin only where it found one. Wavenumbers are with the slab held still, so by the reduced mass the stretch of a bond to one of its atoms is too low, by up to about half where that atom is much the lighter. Reactants and products are each at their lowest found, and apart, from runs that aren't among those timed here. Atoms count as bonded within 1.22 times the sum of their covalent radii plus 0.1 Å, and hollows of different stacking aren't told apart.", "search": "The learned potential PET-MAD began 18 scans and 40 guesses with the bonds half made, and refined the lowest, which it also tried at 24 other places. Another learned potential climbed from 32 copies of the lowest tops. DFT tried 2 of the lowest paths, and a lower one may exist. Moves between sites and conformers are taken to be faster than the step. One calculator jumped between all these structures, which is the likely cause of any warning on its trajectory's energy.", "known_errors": ["Against 15 barriers of small molecules on Ru, Rh, Ir and NiAl, derived from measurements (three are those of functionals that match molecular beams, one of them RPBE), the mean absolute error was 0.41 eV (46% of the mean size) in rev-vdW-DF2, 0.50 (55%) in r²SCAN+rVV10, 0.35 (39%) in optB88-vdW and 0.16 (18%) in RPBE. On average rev-vdW-DF2 put the 7 from the gas 0.56 eV (77%) too low, the 5 splittings on the surface 0.29 eV (31%) too low and the 3 recombinations 0.28 eV (22%) too high. In rev-vdW-DF2, 29 differences between them of over 0.2 eV (0.87 on average) were 58% off, and 86% had the right sign. So rev-vdW-DF2 missed our pass mark (0.2 eV and 25%, with differences under 50% off and 85% right in sign). RPBE met it. Trends between faces are barely tested. No measured case had a halogen, a precursor or a large ligand, or was on Mo or a silicide.", "A random 162 steps were searched again on PET-MAD alone, about three times as hard and from another seed. In rev-vdW-DF2 its top was over 0.1 eV lower (about 14% of a typical barrier) in 24, and that much higher in 11. Only 10 of the lower ones were converged saddles that lead to the products, and those were at most 0.5 eV lower.", "As a test of the program alone, VASP made r²SCAN+rVV10 single points on the same structures for 1099 steps of smaller fragments without spin. Its barriers differed from our DFT code's by a mean 0.004 eV (0.6% of their mean size), and by at most 0.03."], "outcome": "The top is a saddle that was converged on DFT's forces, with a negative curvature along its mode. DFT relaxations from its two sides gave the structures before and after it. Those could stop at 0.05 eV/Å, so either may be a shelf and no true minimum.", "top_above_the_reactants_eV": {"rev-vdW-DF2": 0.49, "r²SCAN+rVV10": 0.54, "optB88-vdW": 0.53, "RPBE": 0.54, "range": "0.05 eV, 10% of their mean size (0.05 eV without RPBE)"}, "reaction_energy_eV": {"rev-vdW-DF2": 0.09, "r²SCAN+rVV10": 0.21, "optB88-vdW": 0.1, "RPBE": -0.12, "range": "0.33 eV, 254% of their mean size (0.12 eV without RPBE)", "signs": "differ, but only by RPBE's"}, "rates": {"about": "By transition-state theory, at kT/h over the highest in free energy of the top and the two sides, with no tunnelling, diffusion or count of equivalent paths. Where two fragments meet, a constant is per site, and is to be multiplied by both coverages. The adsorbate's atoms vibrate harmonically on a rigid slab, with imaginary modes and those under 50 cm⁻¹ raised to that, which understates the entropy of what is loosely bound.", "°C": [200, 300, 400], "forward": {"rev-vdW-DF2_zero_point_change_to_the_top_eV": -0.11, "rev-vdW-DF2_prefactor_over_the_top_at_300_°C_per_s": "6.8e+12", "log10_rate_constant_per_s": {"rev-vdW-DF2": [8.7, 9.5, 10.0], "r²SCAN+rVV10": [8.1, 9.0, 9.6], "optB88-vdW": [8.2, 9.1, 9.7], "RPBE": [8.1, 9.0, 9.6], "range": [0.6, 0.5, 0.4], "range_without_RPBE": [0.6, 0.5, 0.4]}}, "backward": {"rev-vdW-DF2_zero_point_change_to_the_top_eV": -0.11, "rev-vdW-DF2_prefactor_over_the_top_at_300_°C_per_s": "1.1e+11", "log10_rate_constant_per_s": {"rev-vdW-DF2": [7.9, 8.4, 8.8], "r²SCAN+rVV10": [8.7, 9.1, 9.3], "optB88-vdW": [7.7, 8.2, 8.6], "RPBE": [5.1, 6.1, 6.8], "range": [3.6, 3.0, 2.5], "range_without_RPBE": [1.0, 0.9, 0.7]}}}, "in_rev-vdW-DF2": {"apart": {"BH3*": "B to 3 Ir; H to 1 Ir (×3)", "F*": "F to 1 Ir", "BH2*": "B to 3 Ir; H to 1 Ir (×2)", "HF*": "no bond to the slab"}, "along_the_path": {"before": {"eV_against_the_top_on_the_structures_mesh": -0.53, "parting_B1–H4_Å": 1.34, "forming_H4–F5_Å": 2.99, "bonded": "B to 3 Ir; H to 1 Ir (×3); F to 1 Ir"}, "top": {"eV_against_the_top_on_the_structures_mesh": 0.0, "parting_B1–H4_Å": 2.53, "forming_H4–F5_Å": 1.33, "bonded": "B to 3 Ir; H to 1 Ir (×3); F to 1 Ir"}, "after": {"eV_against_the_top_on_the_structures_mesh": -0.49, "parting_B1–H4_Å": 2.75, "forming_H4–F5_Å": 0.95, "bonded": "B to 3 Ir; H to 1 Ir (×2)"}}, "at_the_top": {"bonds_to_the_slab_Å": {"B1–Ir(s)": [2.06, 2.09, 2.09], "H2–Ir(s)": [1.84], "H3–Ir(s)": [1.8], "H4–Ir(s)": [1.78], "F5–Ir(s)": [2.15]}, "own_bonds_Å": {"B1–H2": 1.33, "B1–H3": 1.36}, "bader_charge_e": -0.13, "bader_charges_e": {"B1": 0.79, "H2": -0.33, "H3": -0.29, "H4": 0.31, "F5": -0.6}, "work_function_eV": {"clean": 5.75, "with_it": 5.71}, "d_band_centre_of_the_bonded_atoms_when_clean_eV": -2.13, "largest_move_of_a_slab_atom_Å": 0.14, "wavenumbers_cm-1": "908i 108 244 395 408 441 488 523 605 621 674 1008 1079 1726 1805", "structure_Å": "B1 0.00 0.00 1.36; H2 1.06 -0.64 1.87; H3 -0.03 1.28 1.84; H4 -1.88 -1.67 1.61; F5 -2.47 -2.74 2.13; Ir(s) -1.44 -0.79 0.12; Ir(s) 1.43 -0.81 0.07; Ir(s) -0.01 1.65 0.08; Ir(s) -2.74 -3.15 0.04"}}, "run_times": ["a search for a fragment's poses with the learned potential PET-MAD (100 atoms): 188 s on 16 vCPUs (AMD EPYC).", "a search for a step's saddles with the learned potential PET-MAD (101 atoms): 1,668 s on 16 vCPUs (AMD EPYC).", "rev-vdW-DF2 search for a saddle and its ends in our DFT code, with the learned potential PET-MAD choosing the steps (101 atoms): 2,167 s on 16 vCPUs (AMD EPYC).", "rev-vdW-DF2 relaxation of a slab in our DFT code (96 atoms): 58 s on 16 vCPUs (AMD EPYC).", "rev-vdW-DF2 single point on a slab in our DFT code, with a search for lower electronic states, 3 runs (96 to 101 atoms): 30 to 536 s each on 16 vCPUs (AMD EPYC).", "r²SCAN+rVV10 single point on a slab in our DFT code, with a search for lower electronic states, 2 runs (96 to 101 atoms): 206 to 266 s each on 16 vCPUs (AMD EPYC).", "optB88-vdW single point on a slab in our DFT code, with a search for lower electronic states, 2 runs (96 to 101 atoms): 52 to 65 s each on 16 vCPUs (AMD EPYC).", "RPBE single point on a slab in our DFT code, with a search for lower electronic states, 2 runs (96 to 101 atoms): 39 to 48 s each on 16 vCPUs (AMD EPYC).", "searches for saddles and their ends with a learned potential, and not DFT (101 atoms): 14 s on one shared H100.", "rev-vdW-DF2 force constants of an adsorbate by finite differences in our DFT code (101 atoms): 614 s on 16 vCPUs (AMD EPYC)."]}